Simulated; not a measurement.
{"formula": "Eu3Cu8Sn4", "space_group": "P6_3mc", "property": "electric field gradients and quadrupole couplings", "method": {"name": "r²SCAN", "program": "dft", "known_error": "In our tests on 74 crystals, none a known magnet or with a U, 83 quadrupole couplings lay typically 10% from the measured ones, but small ones can be far off, and in four salts with nearly degenerate d orbitals Fe's Mössbauer splittings were mostly 1.6 to 3 times too large."}, "notes": ["Spin–orbit coupling is left out, which can move the gradients at and beside Eu and Sn. In our tests it moved some heavy elements' by next to nothing, and Bi's in Bi₂Se₃ by over half.", "The gradients are those of the magnetic state, whose order, uneven filling of the orbitals or slight distortion can give a site a gradient or an asymmetry that the structure's symmetry forbids. An NQR line leaves out the hyperfine field of that order, which would split it.", "The remaining notes are on the crystal's structure and ground state.", "r²SCAN puts Eu's filled 4f levels too high, which narrows the gap of a compound of divalent Eu or closes it, and its volume can be 5% too small.", "r²SCAN can choose the wrong magnetic order in a metal."], "caution": "Some of these results are doubtful; see the notes after them.", "structure": {"cell": {"a": 9.18, "c": 7.761}, "sites": [["Eu", "6c", 0.4751, 0.5249, 0], ["Cu", "2a", 0, 0, 0.2273], ["Cu", "2b", "1/3", "2/3", 0.3303], ["Cu", "6c", 0.0987, 0.9013, 0.9794], ["Cu", "6c", 0.1615, 0.8385, 0.6739], ["Sn", "2b", "1/3", "2/3", 0.6855], ["Sn", "6c", 0.1671, 0.8329, 0.2949]], "relaxed_in": "r²SCAN", "starting_structure": "a measured one from the Crystallography Open Database"}, "values": {"sites": null}, "ground_state": {"method": "r²SCAN", "program": "dft", "energy_above_hull_meV_per_atom": 15, "magnetic_order": "antiferromagnetic", "kind_of_order_is_decided_in_this_method": false}, "notes_on_the_results": {"notes": ["The gradients are for atoms at rest. Vzz is the tensor's principal value of largest size, in 10²¹ V/m², and η its asymmetry. C_Q is the size of eQVzz/h, for ⁶³Cu, which has spin 3/2 and Q = −220 mb (Stone, IAEA, INDC(NDS)-0833, 2021). A site's number counts its element's sites in the structure's order. None is given as a value, since a gradient at Cu didn't settle.", "The gradient at Cu1 didn't settle, since its Vzz of about +0.15 changes by 0.07 on a coarser mesh of k-points.", "At Cu2, Vzz = +0.92 to +1.02 along c (towards a neighbouring Sn) and η = 0, so ⁶³Cu has C_Q = 4.92 to 5.42 MHz and its NQR line at 2.46 to 2.71 MHz.", "At Cu3, Vzz = +2.27 at right angles to c and η = 0.65 to 0.68, so ⁶³Cu has C_Q = 12.1 MHz and its NQR line at 6.47 MHz.", "At Cu4, Vzz = −0.89 to −0.83 towards a neighbouring Sn and η = 0.21 to 0.34, so ⁶³Cu has C_Q = 4.42 to 4.71 MHz and its NQR line at 2.23 to 2.40 MHz. A coarser mesh of k-points changes it by 6%.", "By Löwdin's projections, Cu2's d orbitals hold 9.74 electrons, and dxy + dx²−y² − (dxz + dyz)/2 − dz² is −0.01, with z along the axis of Vzz; Cu3's d orbitals hold 9.78 electrons, and dxy + dx²−y² − (dxz + dyz)/2 − dz² is −0.01, with z along the axis of Vzz; Cu4's d orbitals hold 9.75 electrons, and dxy + dx²−y² − (dxz + dyz)/2 − dz² is +0.01, with z along the axis of Vzz. These counts move charge from anions to cations, so they compare only between sites with like neighbours, and to about 0.03 electron. A positive imbalance makes Vzz more positive, but uneven p orbitals, which aren't counted, often outweigh it.", "Vzz at other sites: Eu −5.76 to +5.86 (with η = 0.98, so of unsure sign), Sn1 −1.50 to −1.06, Sn2 −4.50 (with η = 0.94, so of unsure sign).", "At another element's site that isn't called unsure, a coarser mesh of k-points may change the gradient by up to a quarter, or by 0.04 × 10²¹ V/m² where it is small.", "The remaining notes are on the crystal's structure and ground state.", "The magnetic order is undecided, since the lowest states are too close to rank with confidence.", "Spin–orbit coupling takes the ground state's density of states at the Fermi level from 0.53 to 0.70 per eV per atom. So large a change may come from a sharp peak, and is then unreliable."]}, "run_times": {"this_property": ["r²SCAN single point with electric field gradients, 2 runs (60 atoms, spin-polarised): 14 min (75 k-points) and 51 min (144 k-points) on 16 vCPUs (Intel Xeon).", "r²SCAN single point (60 atoms, 144 k-points, spin-polarised): 69 min on 16 vCPUs (Intel Xeon).", "Together these used 36 vCPU-hours."]}}